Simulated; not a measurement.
{"formula": "TlNiP3O9", "space_group": "R3", "property": "magnetic ground state among collinear orders", "method": {"name": "r²SCAN+U (U = 2.4 eV on Ni)", "program": "dft", "known_error": "On oxides and halides with a U in our tests, it told rightly whether a magnet has a net moment or is an antiferromagnet in 158 of 184, missed measured ordered moments by 0.3 μB on average, and gave an order to 10 of 11 that really have none. Its competing phases and elements may have used any of our builds. Put on one zero, their energies agreed within 0.13 meV per atom in nine of ten, but about one magnetic run in fifty ended in another state."}, "notes": ["The moments are spins alone, and a site's is that within a sphere whose radius is about 0.4 of its atom's shortest bond.", "The values with spin–orbit coupling rest on a further run, with no atom moved and the spins started along c. All the others leave it out.", "In our tests on oxides of divalent Mn or Ni, the gap in r²SCAN with a U was mostly too narrow, by up to 1.8 eV."], "caution": "Some of these results are doubtful; see the notes after them.", "values": {"magnetic_order": "ferromagnetic", "kind_of_order_is_decided_in_this_method": false, "net_moment_μB_per_formula_unit": 2.0, "magnetisation_T": 0.11, "site_moments_μB": {"Ni": 1.75}, "with_spin_orbit": {"sizes_of_spin_moments_μB": {"Ni": 1.75}, "net_spin_moment_μB_per_formula_unit": 2.0}, "without_it_on_the_same_k_points": {"sizes_of_spin_moments_μB": {"Ni": 1.75}, "net_spin_moment_μB_per_formula_unit": 2.0}, "list_of_orders": [{"order": "spins opposed in 1/3 of the Ni–Ni pairs at 6.34 Å", "energy_meV_per_magnetic_atom": -0.1}, {"order": "spins opposed in 2/3 of the Ni–Ni pairs at 6.34 Å", "energy_meV_per_magnetic_atom": -0.1}, {"order": "spins opposed in all of the Ni–Ni pairs at 6.34 Å", "energy_meV_per_magnetic_atom": 0.0}, {"order": "parallel spins", "energy_meV_per_magnetic_atom": 0}]}, "structure": {"cell": {"a": 10.182, "c": 7.149}, "sites": [["Tl", "3a", 0, 0, 0], ["Ni", "3a", 0, 0, 0.4908], ["P", "9b", 0.1016, 0.7603, 0.3477], ["O", "9b", 0.0434, 0.6891, 0.5516], ["O", "9b", 0.081, 0.8937, 0.3195], ["O", "9b", 0.1898, 0.0791, 0.6564]], "relaxed_in": "r²SCAN+U (U = 2.4 eV on Ni)", "starting_structure": "a calculated one from the Open Quantum Materials Database"}, "ground_state": {"method": "r²SCAN+U", "program": "dft", "energy_above_hull_meV_per_atom": 0}, "notes_on_the_results": {"notes": ["By their coarse meshes of k-points, the list's energies can be several meV off.", "The lowest orders that were compared lie within 1 meV per magnetic atom of each other, so in this method the crystal would order only below about 10 K, if at all, unless other pairs of spins couple more strongly.", "The magnetic order is undecided, since the lowest states are too close to rank with confidence. One of them has opposed spins and no net moment, and the values are for another.", "No state is clearly lower than this one, of those found from five collinear starts. The list's distances and energies, per Ni, are from rougher runs with fewer k-points, on the structure relaxed from parallel spins. With the full k-points, and relaxed only where that promised a gain, the best other state lies 0.1 meV per Ni lower. That is so slight that parallel spins are shown by convention. In the rougher runs, an opposed order at −0.1 meV per Ni has a gap in r²SCAN+U that is 0.12 eV narrower than parallel spins'. The list leaves out the state without moments, which lies at +2968."]}}